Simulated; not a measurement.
{"formula": "SrAu4Al2", "space_group": "I4/mmm", "property": "Mössbauer parameters", "of": {"nucleus": "197Au"}, "method": {"name": "r²SCAN", "program": "dft", "known_error": "Those of linear gold(I) were 11 to 38% too small, and those of square-planar gold(III) up to 1.9 mm/s off, most of all where the measured one is near zero."}, "notes": ["Spin–orbit coupling is left out, which can move the gradients at and beside Au. In our tests it moved some heavy elements' by next to nothing, and Bi's in Bi₂Se₃ by over half.", "The line was fitted to shifts from −1.47 to +2.45 mm/s, so one outside that range may be further off."], "structure": {"cell": {"a": 6.971, "c": 5.487}, "sites": [["Sr", "2a", 0, 0, 0], ["Au", "8h", 0.3, 0.3, 0], ["Al", "4d", 0, 0.5, 0.25]], "relaxed_in": "r²SCAN", "starting_structure": "a calculated one from the Alexandria database"}, "values": {"sites": {"Au": {"isomer_shift_mm_per_s": null, "quadrupole_splitting_mm_per_s": 1.65, "Vzz_1e21_V_per_m2": 15.4, "asymmetry": 0.28, "Vzz_axis": "at right angles to c (towards a neighbouring Sr)"}}}, "ground_state": {"method": "r²SCAN", "program": "dft", "energy_above_hull_meV_per_atom": 67, "magnetic_order": "none"}, "notes_on_the_results": {"notes": ["The parameters are for atoms at rest. Velocities are for the γ ray of 77.3 keV. The splitting has the sign of eQVzz, for the ground level's tabulated quadrupole moment Q of +547 mb (Stone, IAEA, INDC(NDS)-0833, 2021).", "At Au the isomer shift comes out as +3.25 mm/s.", "By Löwdin's projections in the DFT code, Au's d orbitals hold 9.65 electrons, and dxy + dx²−y² − (dxz + dyz)/2 − dz² is −0.04, with z along the axis of Vzz. These counts move charge from anions to cations, so they compare only between sites with like neighbours, and to about 0.03 electron. A positive imbalance makes Vzz more positive, but uneven p orbitals, which aren't counted, often outweigh it.", "The isomer shift is against a source in Pt, from the density at the nucleus by a straight line that is fitted to the measured shifts of 12 sites. It misses those by nearly a fifth of their range, so the shift isn't given as a value."]}, "run_times": {"this_property": ["r²SCAN single point with electric field gradients (7 atoms, 2,880 k-points): 78 s on 4 vCPUs (Intel Xeon).", "r²SCAN single point with electric field gradients on a coarser k-mesh as a check (7 atoms, 1,372 k-points): 18 s on 4 vCPUs (Intel Xeon).", "r²SCAN single point (7 atoms, 9×9×9 k-mesh): 19 s on 4 vCPUs (Intel Xeon).", "Together these used 7.7 vCPU-minutes."]}}